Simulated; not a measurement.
{"series": "Mn through openings in monolayer 1H-MoTe₂", "what_changes": "the opening", "about": "These values are gathered from the members' own records, and the series may have further members that aren't given here. A pair of members is compared in the methods that have both. The methods disagree on it if two put it in opposite orders, each by more than any stated margin, and it's otherwise too close to tell if one is within that margin. Signs are counted likewise. A percentage is null where the mean size is within the margin. Agreement between methods doesn't show that they're right.", "quantities": [{"quantity": "the barrier for one neutral atom to pass through, from where it lands on the upper face (0 where it falls into the opening; a low one can hide a deep trap, as it leaves out the energy to get away), in eV", "methods_and_checks": ["Plane-wave PAW DFT in our DFT code, on a neutral, free-standing sheet. r²SCAN+rVV10 (in TaS₂ and NbS₂, rev-vdW-DF2) relaxed the minima and paths, which the learned potential PET-MAD-S 1.6 proposed, and the other functionals are single points at its structures. The barriers are unchecked, as we found no measured one for a metal's passage through a known opening. Against related measurements, mostly on supported sheets or bulk crystals, r²SCAN+rVV10 missed two of our marks. Taking a top under the free atom's energy plus 0.3 eV as passable, it gave 4 of 5 reported outcomes (3 of them inferred with DFT's help), but not the only one that was blocked, Au at bilayer silica. For K on graphene it gave a binding 46% (0.46 eV) stronger, and a height just over 7% lower, than those on graphite, against marks of 25% and 7%. It met our marks on 6 bond lengths in graphene's holes (1.2% off on average; 4 are EXAFS fits of N-doped carbon powders) and on adatoms' sites and magnetism (5 of 6 right, but not Co's site). The search can miss a lower path or minimum. A second one, with other random starts and twice the effort, moved 5 of 58 random cases' barriers by over 0.1 eV: one down by 0.4 eV (53%), and four up by 8 to 14%. Another learned potential led DFT to a barrier over 0.1 eV lower in 2 of 27 (by 4 to 5%), and to such a deeper minimum in 1 of 28 (by 7% of its binding). Cells about twice as large moved 10 barriers by 0.05 eV on average (1.5% of their mean, but 45% of the smallest), and their binding energies by up to 7%, though the cases that depend most on the k-mesh weren't among them. In 4 cases VASP, on the same structures, differed by up to 0.02 eV in the barrier (at most 8%) and up to 0.13 eV in the binding energy (29% of that one)."], "members": [{"member": "O in place of one Te of the upper face", "note": "In r²SCAN+rVV10 the cell's moment is 5 μB at the upper landing and 3 at the top, so the barrier assumes that the spin changes freely on the way.", "r²SCAN+rVV10": 1.43, "HSE06+rVV10": 1.72, "rev-vdW-DF2": 1.01, "RPBE": 1.04}, {"member": "no defect", "note": "A trap lies on the path, out of which the atom has to climb about 2.6 eV in r²SCAN+rVV10, more than the barrier from above.", "r²SCAN+rVV10": 1.03, "HSE06+rVV10": 1.13, "rev-vdW-DF2": 0.66, "RPBE": 0.82}, {"member": "one Mo vacancy", "note": "A trap lies on the path, out of which the atom has to climb about 4.7 eV in r²SCAN+rVV10, more than the barrier from above. In r²SCAN+rVV10 the opening holds the atom 5.5 eV more tightly than the perfect sheet does, so getting away costs more than passing.", "r²SCAN+rVV10": 0.44, "HSE06+rVV10": 0.46, "rev-vdW-DF2": 0.43, "RPBE": 0.36}, {"member": "one Te vacancy in the upper face", "note": "In r²SCAN+rVV10 the cell's moment is 3 μB at the upper landing and 1 at the top, so the barrier assumes that the spin changes freely on the way. In r²SCAN+rVV10 the opening holds the atom 2.9 eV more tightly than the perfect sheet does, so getting away costs more than passing. The highest band stopped early, with forces of up to 0.07 eV/Å, though its top had settled.", "r²SCAN+rVV10": 1.73, "HSE06+rVV10": 1.79, "rev-vdW-DF2": 1.38, "RPBE": 1.67}, {"member": "two Te vacancies, one in each face and as close as they can be", "note": "From above the atom can stop at a height of 1.9 Å, but a way that never rises more than 0.1 eV above that leads on to a minimum that is 0.27 eV lower, in r²SCAN+rVV10 on the coarser k-mesh. So that minimum is taken as the landing. In r²SCAN+rVV10 the cell's moment is 3 μB at the upper landing and 1 at the top, so the barrier assumes that the spin changes freely on the way. In r²SCAN+rVV10 the opening holds the atom 2.1 eV more tightly than the perfect sheet does, so getting away costs more than passing.", "r²SCAN+rVV10": 1.01, "HSE06+rVV10": 1.02, "rev-vdW-DF2": 0.87, "RPBE": 0.98}], "agreement": {"margin": 0.1, "all methods": {"on_each_member's_sign": {"agree": 5, "disagree": 0}, "on_each_pair's_order": {"agree": 7, "disagree": 1, "too_close_to_tell": 2}}, "HSE06+rVV10 against r²SCAN+rVV10": {"on_each_member's_sign": {"agree": 5, "disagree": 0}, "on_each_pair's_order": {"agree": 8, "disagree": 0, "too_close_to_tell": 2}, "mean_difference": 0.096, "mean_absolute_difference_as_percent_of_the_mean_size": 8.5, "mean_absolute_difference_in_changes_between_members_as_percent_of_their_mean_size": 21.3}, "rev-vdW-DF2 against r²SCAN+rVV10": {"on_each_member's_sign": {"agree": 5, "disagree": 0}, "on_each_pair's_order": {"agree": 9, "disagree": 0, "too_close_to_tell": 1}, "mean_difference": -0.258, "mean_absolute_difference_as_percent_of_the_mean_size": 22.9, "mean_absolute_difference_in_changes_between_members_as_percent_of_their_mean_size": 35.0}, "RPBE against r²SCAN+rVV10": {"on_each_member's_sign": {"agree": 5, "disagree": 0}, "on_each_pair's_order": {"agree": 8, "disagree": 0, "too_close_to_tell": 2}, "mean_difference": -0.154, "mean_absolute_difference_as_percent_of_the_mean_size": 13.7, "mean_absolute_difference_in_changes_between_members_as_percent_of_their_mean_size": 29.0}}}, {"quantity": "the atom's binding energy in the deepest minimum that was found at the opening with the sheet's atoms in their places, from the free atom (positive where it binds), in eV", "methods_and_checks": ["Plane-wave PAW DFT in our DFT code, on a neutral, free-standing sheet. r²SCAN+rVV10 (in TaS₂ and NbS₂, rev-vdW-DF2) relaxed the minima and paths, which the learned potential PET-MAD-S 1.6 proposed, and the other functionals are single points at its structures. The barriers are unchecked, as we found no measured one for a metal's passage through a known opening. Against related measurements, mostly on supported sheets or bulk crystals, r²SCAN+rVV10 missed two of our marks. Taking a top under the free atom's energy plus 0.3 eV as passable, it gave 4 of 5 reported outcomes (3 of them inferred with DFT's help), but not the only one that was blocked, Au at bilayer silica. For K on graphene it gave a binding 46% (0.46 eV) stronger, and a height just over 7% lower, than those on graphite, against marks of 25% and 7%. It met our marks on 6 bond lengths in graphene's holes (1.2% off on average; 4 are EXAFS fits of N-doped carbon powders) and on adatoms' sites and magnetism (5 of 6 right, but not Co's site). The search can miss a lower path or minimum. A second one, with other random starts and twice the effort, moved 5 of 58 random cases' barriers by over 0.1 eV: one down by 0.4 eV (53%), and four up by 8 to 14%. Another learned potential led DFT to a barrier over 0.1 eV lower in 2 of 27 (by 4 to 5%), and to such a deeper minimum in 1 of 28 (by 7% of its binding). Cells about twice as large moved 10 barriers by 0.05 eV on average (1.5% of their mean, but 45% of the smallest), and their binding energies by up to 7%, though the cases that depend most on the k-mesh weren't among them. In 4 cases VASP, on the same structures, differed by up to 0.02 eV in the barrier (at most 8%) and up to 0.13 eV in the binding energy (29% of that one)."], "members": [{"member": "O in place of one Te of the upper face", "r²SCAN+rVV10": 1.9, "HSE06+rVV10": 1.54, "rev-vdW-DF2": 2.08, "RPBE": 1.36}, {"member": "no defect", "r²SCAN+rVV10": 2.43, "HSE06+rVV10": 1.84, "rev-vdW-DF2": 2.87, "RPBE": 2.06}, {"member": "one Mo vacancy", "r²SCAN+rVV10": 6.33, "HSE06+rVV10": 5.72, "rev-vdW-DF2": 6.71, "RPBE": 6.0}, {"member": "one Te vacancy in the upper face", "note": "The highest band stopped early, with forces of up to 0.07 eV/Å, though its top had settled.", "r²SCAN+rVV10": 3.77, "HSE06+rVV10": 3.72, "rev-vdW-DF2": 3.61, "RPBE": 3.06}, {"member": "two Te vacancies, one in each face and as close as they can be", "r²SCAN+rVV10": 2.92, "HSE06+rVV10": 2.73, "rev-vdW-DF2": 2.91, "RPBE": 2.38}], "agreement": {"margin": 0.1, "all methods": {"on_each_member's_sign": {"agree": 5, "disagree": 0}, "on_each_pair's_order": {"agree": 9, "disagree": 0, "too_close_to_tell": 1}}, "HSE06+rVV10 against r²SCAN+rVV10": {"on_each_member's_sign": {"agree": 5, "disagree": 0}, "on_each_pair's_order": {"agree": 10, "disagree": 0}, "mean_difference": -0.36, "mean_absolute_difference_as_percent_of_the_mean_size": 10.4, "mean_absolute_difference_in_changes_between_members_as_percent_of_their_mean_size": 14.9}, "rev-vdW-DF2 against r²SCAN+rVV10": {"on_each_member's_sign": {"agree": 5, "disagree": 0}, "on_each_pair's_order": {"agree": 9, "disagree": 0, "too_close_to_tell": 1}, "mean_difference": 0.166, "mean_absolute_difference_as_percent_of_the_mean_size": 6.7, "mean_absolute_difference_in_changes_between_members_as_percent_of_their_mean_size": 15.6}, "RPBE against r²SCAN+rVV10": {"on_each_member's_sign": {"agree": 5, "disagree": 0}, "on_each_pair's_order": {"agree": 10, "disagree": 0}, "mean_difference": -0.498, "mean_absolute_difference_as_percent_of_the_mean_size": 14.4, "mean_absolute_difference_in_changes_between_members_as_percent_of_their_mean_size": 9.1}}}]}